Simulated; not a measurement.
{"formula": "K2EuIrO6", "space_group": "Fm-3m", "property": "magnetic ground state among collinear orders", "method": {"name": "r²SCAN", "program": "dft", "known_error": "On compounds whose moments are Eu's in our tests, it told rightly whether a magnet has a net moment or is an antiferromagnet in 40 of 65, gave a net moment to 25 of the 51 antiferromagnets, and gave moments to all 6 that have no magnetic order. Its competing phases and elements may have used any of our builds. Put on one zero, their energies agreed within 0.13 meV per atom in nine of ten, but about one magnetic run in fifty ended in another state."}, "notes": ["The moments are spins alone, and a site's is that within a sphere whose radius is about 0.4 of its atom's shortest bond. That holds only a third to three quarters of a 4d or 5d ion's spin.", "The values with spin–orbit coupling rest on a further run, with no atom moved and the spins started along c. All the others leave it out.", "r²SCAN puts Eu's filled 4f levels too high, which narrows the gap of a compound of divalent Eu or closes it, and its volume can be 5% too small. It also binds trivalent Eu too weakly, by about 0.6 eV for each Eu atom beyond its usual error, in our test against measurement.", "Without a U, r²SCAN can turn an insulating oxide or halide with moments into a metal.", "The magnetic orders were compared without spin–orbit coupling, which is strong on Ir, and can change which is lowest.", "r²SCAN can give a metal moments that are too large, or that the real one lacks, and can choose the wrong order."], "caution": "Some of these results are doubtful; see the notes after them.", "structure": {"cell": {"a": 8.325}, "sites": [["K", "8c", 0.25, 0.25, 0.25], ["Eu", "4a", 0, 0, 0], ["Ir", "4b", 0.5, 0.5, 0.5], ["O", "24e", 0.2731, 0, 0]], "relaxed_in": "r²SCAN", "starting_structure": "a guess, made by putting other elements into another crystal's structure, and relaxing or resizing it with learned potentials"}, "values": {"magnetic_order": "antiferromagnetic", "kind_of_order_is_decided_in_this_method": true, "net_moment_μB_per_formula_unit": 0.0, "site_moments_μB": {"Eu": [5.94, -5.94], "Ir": [0.59, -0.59], "O": [0.22, -0.22, 0.0]}, "with_spin_orbit": {"sizes_of_spin_moments_μB": {"Eu": 5.91, "Ir": 0.48, "O": {"from": 0.0, "to": 0.2}}}, "without_it_on_the_same_k_points": {"sizes_of_spin_moments_μB": {"Eu": 5.95, "Ir": 0.61, "O": {"from": 0.02, "to": 0.21}}}, "list_of_orders_from_another_structure_or_filling": [{"order": "the ground state's order (spins opposed in 2/3 of the Ir–Ir pairs at 5.89 Å and 2/3 of the Eu–Eu pairs at 5.89 Å)", "energy_meV_per_magnetic_atom": -73}, {"order": "spins opposed in half of the Eu–Eu pairs at 5.89 Å (no moment on Ir)", "energy_meV_per_magnetic_atom": -28}, {"order": "parallel spins (0.1 μB on Ir)", "energy_meV_per_magnetic_atom": 0}]}, "ground_state": {"method": "r²SCAN", "program": "dft", "energy_above_hull_meV_per_atom": 3}, "notes_on_the_results": {"notes": ["By their coarse meshes of k-points, the list's energies can be several meV off.", "The runs in the list of orders had another structure, spin state or filling of the orbitals than the ground state, so their energies don't measure the coupling of its spins.", "Its Eu has a moment of about 6 μB, which marks it as trivalent, or nearly so. The real trivalent ion has no moment in its ground state, since its orbital moment, which is left out here, cancels its spin. r²SCAN also puts its one empty majority-spin 4f level at or just above the Fermi level, which closes any real gap or makes it far too narrow.", "Ir spins are opposed in 2/3 of the Ir–Ir pairs at 5.89 Å and in none at 8.32 Å. Eu spins are opposed in 2/3 of the Eu–Eu pairs at 5.89 Å and in none at 8.32 Å. The spins form alternating (100) layers, 4.2 Å apart.", "This is the lowest state found from seven collinear starts. The list's distances and energies, per Eu or Ir atom, are from rougher runs with fewer k-points, on the structure to which parallel spins first relaxed. With the two compared states relaxed and with the full k-points, this state lies 52 meV per Eu or Ir atom below parallel spins.", "Parallel spins gain 25 meV per Eu or Ir atom on leaving the crystal's symmetry, under which the electrons share a degenerate level's orbitals equally. That comes from filling some of those orbitals rather than others, together with the distortion, and mostly from the filling if the atoms hardly move. The comparison of the orders allows for it.", "In its magnetic order, a distortion shifts atoms by up to 0.01 Å, which is averaged out in the structure that is given. Before that averaging, Eu has 6 O (2 at 2.26 and 4 at 2.28 Å)."]}}